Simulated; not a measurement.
{"formula": "CrSi2", "space_group": "P6_222", "property": "Raman spectrum", "method": {"name": "harmonic modes at Γ, from force constants, Born charges and Raman tensors by perturbation theory in r²SCAN, with Placzek's formula for a powder's areas at 532 nm and 300 K, off resonance", "program": "The DFT code, with our own scripts for the modes, their symmetries and their areas", "known_error": "In our tests on 40 insulators, half of 110 measured Raman lines were met within 1.4%, and nine in ten within 7%; the line of largest area was the one that is measured strongest in 8 of 10 crystals (whose spectra we took from memory), and no efficiency was set against a measured one."}, "notes": ["Strongest means of largest area. Widths aren't calculated, and a narrow line may stand taller.", "Only a few kinds of bond are examined in naming a mode's motion, so it may also stretch others.", "The remaining notes are on the crystal's structure and ground state.", "A real form can lie above another if it is made at high pressure or temperature. DFT can also misrank two forms, as r²SCAN puts rutile above anatase, and hcp Co above bcc.", "r²SCAN puts the magnetic metals Cr, Fe and Co too low in energy beside many of their compounds, so one that has been made can seem unstable, most of all where that element is among its competing phases.", "In an intermetallic compound, boride, carbide or silicide of a transition metal, the gap in r²SCAN can be too wide as well as too narrow."], "caution": "Some of these results are doubtful; see the notes after them.", "values": {"lines_allowed_by_symmetry": 9, "strongest_line_cm-1": 273, "strongest_line_percent_of_area": 32, "strongest_line_efficiency_1e-9_per_cm_per_sr": 4000, "total_efficiency_1e-9_per_cm_per_sr": 12000, "lines": [{"frequency_cm-1": 246, "symmetry": "E1", "area_percent_of_strongest": 70, "kinetic_energy_and_motion": "Si 78%, Cr 22%"}, {"frequency_cm-1": 273, "symmetry": "E1", "area_percent_of_strongest": 100, "kinetic_energy_and_motion": "Si 75%, Cr 25%"}, {"frequency_cm-1": 323, "symmetry": "E1", "area_percent_of_strongest": 37, "kinetic_energy_and_motion": "Cr 60%, Si 40%; stretches Cr–Si"}, {"frequency_cm-1": 347, "symmetry": "E2", "area_percent_of_strongest": 12, "kinetic_energy_and_motion": "Cr 65%, Si 35%"}, {"frequency_cm-1": 378, "symmetry": "E1", "area_percent_of_strongest": 12, "kinetic_energy_and_motion": "Si 56%, Cr 44%; stretches Cr–Si"}, {"frequency_cm-1": 381, "symmetry": "E2", "area_percent_of_strongest": "<1", "kinetic_energy_and_motion": "Si 72%, Cr 28%; stretches Cr–Si"}, {"frequency_cm-1": 427, "symmetry": "E2", "area_percent_of_strongest": 2, "kinetic_energy_and_motion": "Si 97%"}, {"frequency_cm-1": 440, "symmetry": "A1", "area_percent_of_strongest": 74, "kinetic_energy_and_motion": "Si 100%; stretches Si–Si and Cr–Si"}, {"frequency_cm-1": 492, "symmetry": "E2", "area_percent_of_strongest": 2, "kinetic_energy_and_motion": "Si 95%; stretches Si–Si"}], "optical_modes_by_where_symmetry_allows_them": {"Raman": "A1 + 4E2", "infrared": "2A2", "Raman and infrared": "4E1", "neither Raman nor infrared": "3B1 + 2B2"}, "mean_electronic_permittivity": 26.78}, "measured": ["The measured highest Raman-active phonon that isn't an LO mode is 456 cm⁻¹, the highest Raman-active mode, at 295 K, by Raman spectroscopy, on a single crystal (Kusuno et al., arXiv:2602.17362, 2026).", "A measured frequency includes anharmonicity, which a harmonic one leaves out, and a mode that the measurement doesn't see can lie higher.", "Measured: electronic permittivity 28.1."], "structure": {"cell": {"a": 4.365, "c": 6.314}, "sites": [["Cr", "3c", 0.5, 0, 0], ["Si", "6i", 0.1662, 0.3324, 0]], "relaxed_in": "r²SCAN", "starting_structure": "a measured one from the Crystallography Open Database"}, "ground_state": {"method": "r²SCAN", "program": "dft", "energy_above_hull_meV_per_atom": 21, "magnetic_order": "none"}, "notes_on_the_results": {"notes": ["The line at 440 cm⁻¹ is 74% as strong as the strongest, so the calculation's error could make them change places.", "With a least direct gap of only 0.79 eV in r²SCAN, the Raman strengths are rough, and in our test a gap of 1.2 eV gave ZnO the wrong strongest line. They grow fast as a gap narrows, so any error in the gap shows in them, and a laser of 2.33 eV that is near the real gap, or above it, gives other strengths, by resonance.", "Polar modes are given at their transverse frequencies, with only the Raman area that is scattered within about 15 cm⁻¹ of those. Their longitudinal and oblique waves scatter at other frequencies, up to 512 cm⁻¹, and are left out of the lines, the total and the shares.", "A separate calculation of its harmonic spectrum, by frozen waves, found no imaginary mode at its own wavevectors.", "The remaining notes are on the crystal's structure and ground state.", "The crystal lies 21 meV per atom above another structure of this formula, one from the Materials Project in space group I4/mmm."]}, "run_times": {"this_property": ["r²SCAN DFPT Γ-point phonons, permittivity and Born charges with their ground state (9 atoms, 486 k-points, further k-points of its own for the field's response): 30 s on 16 vCPUs (AMD EPYC).", "r²SCAN DFPT Raman tensors and χ⁽²⁾ with their ground state (9 atoms, 144 k-points, 486-point k-mesh for the density and further k-points of its own for the field's response): 63 s on 16 vCPUs (AMD EPYC).", "Together these used 25 vCPU-minutes."]}}